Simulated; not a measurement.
{"formula": "AgGaO2", "space_group": "R-3m", "property": "barrier to an ion's migration", "of": {"ion": "Ag", "charge": 1, "mechanism": "interstitial", "path": "the easiest"}, "method": {"name": "r²SCAN in a supercell, on paths from nudged elastic bands in the learned potential PET-MAD", "program": "The DFT code, with UPET 0.3.1 and ASE 3.30 for the paths", "known_error": "For insulators' own interstitials we have compared only four barriers with measurements, and plain r²SCAN was 0.2 to 0.4 eV too low for F in three fluorites, and 0.06 for Ag in AgBr."}, "notes": ["The barrier is the least energy, above the lowest form of one isolated interstitial, at which the hops that were found join into an endless path. The energy to make the interstitial, its binding to other defects, and zero-point motion are left out.", "The supercell has 64 atoms and repeats every 9.3 Å, with the crystal's lattice held. The interstitial is made by adding Ag⁺, against a uniform background charge, so no polaron goes with it.", "Fixed settings of the search for hops, unless a run says otherwise: BFGS relaxes the defect's forms to 0.015 eV/Å or for 150 steps, whichever comes first. A band starts with 5 to 9 images between its ends, and has springs of 1 eV/Å² and the improved tangent. FIRE moves it to 0.3 eV/Å or for 25 steps, and then, with its top image climbing and looser limits for the others, to 0.04 eV/Å or for 80 steps. A band that passes a resting place is split there. A top image that hasn't settled is then moved on its own, by BFGS. A hop is given up if its ends relax to other places, if over 0.12 eV/Å is left on its top image, or if an atom jumps over 2.2 Å between images. In a larger cell BFGS relaxes each form and saddle to 0.01 eV/Å or for 110 steps, with a saddle kept from moving along its band. Any band still running 120 minutes into the search is stopped, and so is any relaxation at 180 minutes.", "Fixed settings of DFT's correction of a hop: it takes up to 10 quasi-Newton steps, which start from the potential's force constants and move no atom over 0.2 Å. They end once the next is predicted to change the energy by under 0.02 eV, or 0.06 after the last that is allowed, and that change is added. A saddle whose first forces reach 0.15 eV/Å (rms) is also tested by a step off it, if any step is left.", "The remaining notes are on the crystal's structure and ground state.", "r²SCAN puts Cu's and Ag's filled d levels too high, so such a compound's gap is typically 0.8 to 1.5 eV too narrow, and can close."], "caution": "Some of these results are doubtful; see the notes after them.", "values": {"barrier_eV": 0.06, "path_crosses_the_crystal": "in the ab plane", "hops_calculated_in_DFT": [{"between": "form A and form A", "atoms_move_by_Å": [1.83, 1.83], "saddle_above_the_lowest_form_eV": 0.06}], "energy_above_the_lowest_form_eV": {"form A": 0.0, "form B": 0.14}, "neighbours_of_the_ion_that_moves_farthest": {"at_the_limiting_saddle": "1 O at 2.12 Å, 3 more O at 2.64 to 2.87 Å and 3 Ga at 3.11 to 3.52 Å", "nearest_other_atom_there": "Ag at 2.46 Å", "nearest_O_there_had_they_not_moved": "2.00 Å"}, "by_the_learned_potential_alone": {"barrier_without_size_correction_eV": 0.14, "energies_along_the_limiting_hop_without_size_correction_eV": [0.0, 0.04, 0.11, 0.14, 0.11, 0.04, 0.01], "limiting_hop_bows_by_Å": 0.1}}, "structure": {"cell": {"a": 2.984, "c": 18.626}, "sites": [["Ag", "3a", 0, 0, 0], ["Ga", "3b", 0, 0, 0.5], ["O", "6c", 0, 0, 0.1128]], "relaxed_in": "r²SCAN", "starting_structure": "a calculated one from the Open Quantum Materials Database"}, "ground_state": {"method": "r²SCAN", "program": "dft", "energy_above_hull_meV_per_atom": 0, "magnetic_order": "none"}, "notes_on_the_results": {"notes": ["The potential's own values, the hops' lengths and the neighbours at the saddle come from structures that the learned potential PET-MAD relaxed and DFT didn't. The potential was trained on r²SCAN, and has no notion of charge.", "As the potential relaxes it in this supercell, without DFT, the interstitial can rest in several forms. Form A is at (0.67, 0.33, 0.03), with 3 O at 2.31 Å and 3 Ga at 3.07 Å. Form B, which is 0.15 eV higher, is at (0.33, 0.67, 0.03), with 3 O at 2.37 Å and 1 Ga at 2.72 Å.", "For the lowest interstitial, the limiting saddle and the other form, DFT's energy is that of a structure which the potential relaxed and DFT didn't, since DFT's forces on it were already small.", "The barrier isn't corrected for the strain between the defect and its periodic copies, which is often worth 0.1 eV. The potential's correction, from a cell of 256 atoms (15.1 Å), wasn't applied, since it would cancel over half of the barrier: it is −0.06 eV, on structures that the potential relaxed and DFT didn't.", "On the potential's interstitial and saddle, r²SCAN found forces of 0.06 eV/Å (rms), so small that the energy to be gained by relaxing was only estimated.", "No barrier is given for all three directions, since the search in the learned potential failed to reach the saddle of a hop that may decide the barrier, and a second search, in PET-OMat, gave no sound path either.", "The saddle that limits the potential's easiest path in the larger cell lies there at 0.03 eV, against 0.14 eV in the supercell, so the cell's size may matter more than usual.", "In the supercell the potential has 0.14 eV for the saddle that limits its own easiest path, and on the same structures, with no atom moved, a second potential, PET-OMat, has 0.07 eV.", "The search follows a limited number of forms and hops, and can miss a lower path. Of 40 candidate hops, 28 were followed to a saddle, and 23 of those proved to be several hops in a row."]}, "run_times": {"this_property": ["The learned potential PET-MAD, relaxations and nudged elastic bands for an interstitial's hops (65 atoms, at least 28 paths, minima and saddles relaxed again with 257 atoms): 79 min on 16 vCPUs (Intel Xeon).", "The learned potential PET-MAD, finite-difference Hessian to precondition DFT's steps, 3 runs (65 atoms): 36 to 49 s each on 4 vCPUs, summing to 2.0 min.", "r²SCAN single point, 3 runs (65 atoms, 1 k-point, charged cell): 28 to 30 s each on 4 vCPUs (AMD EPYC), summing to 87 s.", "Together these used 21 vCPU-hours."]}}